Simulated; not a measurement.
{"material": "HfO2 with Y on 6.25% of the cation sites and Nb on 6.25% of the cation sites, as a (001) film at -2% biaxial strain", "series": ["Fluorite oxides with 2 Y on cation sites and 2 Nb on cation sites, in a cell of 32 formula units, as a (001) film at -2% strain: the host changes", "HfO2 with 2 Y on cation sites and 2 Nb on cation sites, in a cell of 32 formula units, as a (001) film: the strain changes", "HfO2 with 2 X on cation sites and 2 Nb on cation sites, in a cell of 32 formula units, as a (001) film at -2% strain: the element X changes"], "method": "Plane-wave PAW DFT in our DFT code, with static nuclei, in a neutral periodic cell of 32 formula units, Hf28Y2Nb2O64. Structures were searched with the learned potential PET-MAD, which also proposed the steps, and relaxed on r²SCAN+rVV10's forces at the k-point (¼, ¼, ¼). Values in r²SCAN, PBEsol and LDA are each relaxed again in that functional, on its own lattice, and HSE06's are single points on the r²SCAN+rVV10 structures. Energies, gaps and charges are taken on four k-points that include Γ, after a search for lower electronic states, which also tries spin in the main method, and in the others if the gap is narrow. A gap is between the last filled and the first empty level there, a defect's included. The smooth cutoff is centred at 570 eV, or 510 eV in HSE06. The film is a bulk cell with no surfaces, whose plane is held at this strain from the same composition's stress-free polar phase (positive is tensile). It can stretch and shear out of that plane. The polar phase's long axis is a, its polar and spacer layers alternate along b, and its polar axis is c. Space groups are those of the pure oxides. The starting state was tested for a plateau by relaxing its atoms further, towards 0.001 eV/Å, and then its cell if they moved, and any fall of over 0.5 meV per formula unit was kept. The reversed states and any minimum on a route weren't tested so. The cations are in one fixed quasi-random arrangement. Coordinations are Hoppe's effective ones, with their weighted bond lengths. The dopants' and vacancies' sites aren't searched again in the reversed state, so it can differ in energy. Uniform reversal is a climbing elastic band on which the rows of anions along c are held in step, as is the ions' net shift along a and b. The atoms are otherwise free. A barrier is its top over the starting state. That top wasn't tested for a second unstable direction, so a lower way may lie beside it. The polarisation is half the charge that a reversal moves along c, by Berry phases. Those phases, and the images' and the reversed state's energies, are at (¼, ¼, ¼). The steepest slope is the field along c at which the band's own path would run downhill throughout. Nothing is relaxed in a field, so it only estimates the intrinsic coercive field. Real films switch by nuclei and moving walls, at lower fields. The free path holds no atoms, and its barrier depends on the cell's size. It was searched with PET-MAD, on which its way between the saddles rests. The other methods have only the saddle that is highest in the main one.", "known_errors": ["The checks against measurements give mean differences, for r²SCAN+rVV10 unless another method is named. Our marks were set beforehand. A value's is in brackets, and changes between compositions or stresses have to be within 50% of their size, with 80% going the right way.", "The polarisation by the tetragonal route, against spontaneous ones inferred from Y-doped HfO2 films: 12% off on 3 values (mark 20%). This met our marks.", "That polarisation, against √3 times the remanent one of (111) HfO2 films with Ce, Y or Zr: 2.1 times as large on 5 values (mark 20%); the changes are 46% off; 2 of 2 go the right way. This missed our marks. A remanent value counts only the part of a film that is polar and switches.", "The steepest slope of a uniform reversal's energy against its polarisation, on the route where it's least, against the coercive fields along c of (111) HfO2 films with Ce, Y or Zr: 7.7 times as large on 5 values (mark 50%). This missed our marks. Films switch by nuclei and moving walls.", "Barriers have no measured values. Other dopants weren't checked, nor the effects of vacancies or strain.", "VASP's r²SCAN+rVV10 differs by 4% on 22 barriers (of 74 meV per formula unit on average).", "In undoped crystals, on 24 barriers (of 106 meV per formula unit on average), the differences from the RPA are 5% for r²SCAN+rVV10, 7% for r²SCAN, 5% for PBEsol, 9% for LDA and 12% for HSE06.", "The free path is searched twice, the second time harder, and the lower sound one is kept. ", "Our DFT code warns that the Berry phases' mesh is coarse, but 2×2×4 k-points changed 15 polarisations by 0.3% at most.", "Another quasi-random arrangement of the dopants changed 48 uniform barriers by 11% on average, and 37 meV per formula unit at most."], "doubts": ["Some of these results are doubtful; see the notes after them."], "starting_state": {"r²SCAN+rVV10": {"a_b_c_A": [5.135, 4.93, 5.125], "angles_deg": [89.7, 89.9, 90.0], "volume_per_cation_site_A3": 32.43, "by_element": {"Y": {"coordination": 6.8, "bond_A": 2.235, "bader_charge_e": 2.24}, "Hf": {"coordination": 6.8, "bond_A": 2.116, "bader_charge_e": 2.72}, "Nb": {"coordination": 6.6, "bond_A": 2.034, "bader_charge_e": 2.88}, "O": {"coordination": 3.4, "bond_A": 2.112, "bader_charge_e": -1.35}}, "mean_anion_shifts_from_fluorite_A": {"tetragonal_along_a": 0.339, "polar_along_c": 0.3, "antipolar_along_c": 0.298}, "mean_stress_in_the_plane_GPa": -10.2}, "gap_eV": {"r²SCAN+rVV10": 3.57, "HSE06": 4.69}}, "uniform_reversal": {"by the tetragonal structure": {"motion": "The threefold oxygens go back through their fluorite sites, and the same layers end polar.", "barrier_meV_per_formula_unit": {"r²SCAN+rVV10": 69.5, "r²SCAN": 70.4, "PBEsol": 63.6, "LDA": 61.5, "HSE06": 61.5}, "polarisation_uC_per_cm2": {"r²SCAN+rVV10": 60.1, "r²SCAN": 58.3, "PBEsol": 60.1, "LDA": 61.7}, "steepest_slope_as_a_field_there_and_back_MV_per_cm": {"r²SCAN+rVV10": [16.6, 17.2], "r²SCAN": [16.7, 16.7], "PBEsol": [15.4, 16.0], "LDA": [15.5, 16.5]}, "reversed_state's_energy_meV_per_formula_unit": {"r²SCAN+rVV10": -3.7, "r²SCAN": -3.6, "PBEsol": -3.5, "LDA": -3.6}, "r²SCAN+rVV10": {"tetragonal_minimum": "yes", "anions'_mean_travel_against_the_cations_A": 0.599, "effective_charge_of_an_anion_over_that_travel_e": -2.03, "images": {"charge_switched_uC_per_cm2": [0.0, 7.4, 15.0, 23.8, 34.3, 45.4, 59.5, 74.2, 85.7, 96.4, 105.2, 112.8, 120.2], "energy_meV_per_formula_unit": [0.0, 10.2, 34.6, 59.4, 69.5, 62.7, 54.8, 62.2, 69.1, 58.2, 32.3, 7.0, -3.7], "largest_force_left_eV_per_A": 0.04}}, "top": {"r²SCAN+rVV10": {"a_b_c_A": [5.135, 4.93, 5.128], "angles_deg": [89.5, 89.4, 90.0], "volume_per_cation_site_A3": 32.45, "by_element": {"Y": {"coordination": 7.4, "bond_A": 2.27, "bader_charge_e": 2.25}, "Hf": {"coordination": 6.6, "bond_A": 2.114, "bader_charge_e": 2.73}, "Nb": {"coordination": 5.4, "bond_A": 1.978, "bader_charge_e": 2.87}, "O": {"coordination": 3.2, "bond_A": 2.111, "bader_charge_e": -1.35}}, "mean_anion_shifts_from_fluorite_A": {"tetragonal_along_a": 0.271, "polar_along_c": 0.118, "antipolar_along_c": 0.085}, "mean_stress_in_the_plane_GPa": -10.9}, "gap_eV": {"r²SCAN+rVV10": 3.67, "HSE06": 4.79}}}, "with the layers changing roles": {"motion": "The spacer layers turn polar as the polar ones turn into spacers. Halfway is the Pbcn structure, or the tetragonal one where the antipolar shift vanishes.", "barrier_meV_per_formula_unit": {"r²SCAN+rVV10": 73.9, "r²SCAN": 72.8, "PBEsol": 67.7, "LDA": 65.3, "HSE06": 66.3}, "polarisation_uC_per_cm2": {"r²SCAN+rVV10": 60.2, "r²SCAN": 58.4, "PBEsol": 60.2, "LDA": 61.9}, "steepest_slope_as_a_field_there_and_back_MV_per_cm": {"r²SCAN+rVV10": [16.8, 18.1], "r²SCAN": [16.4, 17.5], "PBEsol": [15.5, 17.3], "LDA": [15.8, 17.3]}, "reversed_state's_energy_meV_per_formula_unit": {"r²SCAN+rVV10": -1.4, "r²SCAN": -1.4, "PBEsol": -1.4, "LDA": -1.3}, "antipolar_shift_near_halfway_A": {"r²SCAN+rVV10": 0.01, "r²SCAN": 0.01, "PBEsol": 0.01, "LDA": 0.01}, "r²SCAN+rVV10": {"anions'_mean_travel_against_the_cations_A": 0.6, "effective_charge_of_an_anion_over_that_travel_e": -2.03, "images": {"charge_switched_uC_per_cm2": [0.0, 10.1, 21.4, 35.5, 44.2, 53.4, 62.3, 71.4, 79.2, 85.8, 100.8, 111.5, 120.4], "energy_meV_per_formula_unit": [0.0, 18.0, 54.4, 71.4, 67.6, 61.7, 60.9, 65.1, 71.2, 73.8, 52.0, 14.4, -1.4], "largest_force_left_eV_per_A": 0.03}}, "top": {"r²SCAN+rVV10": {"a_b_c_A": [5.135, 4.93, 5.124], "angles_deg": [89.7, 91.0, 90.0], "volume_per_cation_site_A3": 32.43, "by_element": {"Y": {"coordination": 7.3, "bond_A": 2.264, "bader_charge_e": 2.25}, "Hf": {"coordination": 6.6, "bond_A": 2.114, "bader_charge_e": 2.73}, "Nb": {"coordination": 5.8, "bond_A": 2.001, "bader_charge_e": 2.88}, "O": {"coordination": 3.3, "bond_A": 2.112, "bader_charge_e": -1.36}}, "mean_anion_shifts_from_fluorite_A": {"tetragonal_along_a": 0.271, "polar_along_c": -0.116, "antipolar_along_c": 0.085}, "mean_stress_in_the_plane_GPa": -11.1}, "gap_eV": {"r²SCAN+rVV10": 3.58, "HSE06": 4.71}}}, "across the cation planes": {"motion": "The threefold oxygens go on through a plane of cations, by the Pbcm structure. That moves charge the opposite way to the other two routes.", "barrier_meV_per_formula_unit": {"r²SCAN+rVV10": 138.1, "r²SCAN": 149.4, "PBEsol": 137.8, "LDA": 136.6, "HSE06": 158.1}, "polarisation_uC_per_cm2": {"r²SCAN+rVV10": 66.3, "r²SCAN": 67.4, "PBEsol": 66.5, "LDA": 67.0}, "steepest_slope_as_a_field_there_and_back_MV_per_cm": {"r²SCAN+rVV10": [20.3, 20.7], "r²SCAN": [20.8, 21.3], "PBEsol": [21.1, 21.5], "LDA": [21.9, 22.8]}, "reversed_state's_energy_meV_per_formula_unit": {"r²SCAN+rVV10": 0.8, "r²SCAN": 0.9, "PBEsol": 0.7, "LDA": 0.6}, "r²SCAN+rVV10": {"anions'_mean_travel_against_the_cations_A": 0.681, "effective_charge_of_an_anion_over_that_travel_e": -1.97, "images": {"charge_switched_uC_per_cm2": [0.0, 8.3, 20.5, 35.7, 52.0, 68.9, 78.7, 101.6, 115.1, 125.0, 132.6], "energy_meV_per_formula_unit": [0.0, 11.9, 54.8, 110.1, 130.5, 130.3, 138.2, 97.2, 42.4, 10.4, 0.8], "largest_force_left_eV_per_A": 0.04}}, "top": {"r²SCAN+rVV10": {"a_b_c_A": [5.135, 4.93, 5.087], "angles_deg": [89.7, 90.1, 90.0], "volume_per_cation_site_A3": 32.2, "by_element": {"Y": {"coordination": 6.6, "bond_A": 2.243, "bader_charge_e": 2.23}, "Hf": {"coordination": 6.3, "bond_A": 2.11, "bader_charge_e": 2.71}, "Nb": {"coordination": 5.9, "bond_A": 2.009, "bader_charge_e": 2.87}, "O": {"coordination": 3.1, "bond_A": 2.099, "bader_charge_e": -1.35}}, "mean_anion_shifts_from_fluorite_A": {"tetragonal_along_a": 0.383, "polar_along_c": 0.697, "antipolar_along_c": 0.688}, "mean_stress_in_the_plane_GPa": -5.7}, "gap_eV": {"r²SCAN+rVV10": 3.62, "HSE06": 4.73}}}}, "easiest_uniform_route": {"r²SCAN+rVV10": "by the tetragonal structure", "r²SCAN": "by the tetragonal structure", "PBEsol": "by the tetragonal structure", "LDA": "by the tetragonal structure", "HSE06": "by the tetragonal structure"}, "lowest_free_path_found": {"search": "PET-MAD relaxed 14 paths, towards 3 reversed states. The one that was kept, by its r²SCAN+rVV10 top, began as the route across the cation planes, taken by single rows of oxygen. It has 6 high summits in PET-MAD, of which r²SCAN+rVV10 refined 2.", "barrier_meV_per_formula_unit": {"r²SCAN+rVV10": 32.2, "r²SCAN": 31.7, "PBEsol": 29.1, "LDA": 32.2, "HSE06": 33.6}, "PET-MAD": {"deepest_well_on_the_way_under_both_polar_states_meV_per_formula_unit": 49}, "r²SCAN+rVV10": {"barrier_eV_per_cell": 1.03, "barrier_over_the_lowest_uniform_one": 0.46, "rows_of_oxygen_at_the_top": {"under a fifth of the way": 0, "on their way": 3, "over four fifths of the way": 5}}, "top": {"r²SCAN+rVV10": {"a_b_c_A": [5.135, 4.93, 5.152], "angles_deg": [92.8, 90.2, 90.0], "volume_per_cation_site_A3": 32.57, "by_element": {"Y": {"coordination": 6.7, "bond_A": 2.238, "bader_charge_e": 2.24}, "Hf": {"coordination": 6.6, "bond_A": 2.112, "bader_charge_e": 2.72}, "Nb": {"coordination": 6.5, "bond_A": 2.033, "bader_charge_e": 2.88}, "O": {"coordination": 3.3, "bond_A": 2.107, "bader_charge_e": -1.35}}, "mean_anion_shifts_from_fluorite_A": {"tetragonal_along_a": 0.311, "polar_along_c": 0.859, "antipolar_along_c": 0.854}, "mean_stress_in_the_plane_GPa": -9.2}, "gap_eV": {"r²SCAN+rVV10": 3.59, "HSE06": 4.7}}}, "changes": {"from": "HfO2 with Y on 6.25% of the cation sites and Nb on 6.25% of the cation sites, as a (001) film at 0% biaxial strain", "the barrier to uniform reversal by the tetragonal structure, in meV per formula unit": {"r²SCAN+rVV10": 2.1, "r²SCAN": 5.2, "PBEsol": 0.1, "LDA": -2.5, "HSE06": -0.3, "methods_agree_on_the_sign": "no"}, "the barrier to uniform reversal with the layers changing roles, in meV per formula unit": {"r²SCAN+rVV10": 7.8, "LDA": 1.7, "HSE06": 5.4, "methods_agree_on_the_sign": "too close to tell among these, but there is no value in r²SCAN and PBEsol", "note": "The other case's record lists a doubt on this."}, "the barrier to uniform reversal across the cation planes, in meV per formula unit": {"r²SCAN+rVV10": -20.4, "r²SCAN": -22.7, "PBEsol": -22.7, "LDA": -20.8, "HSE06": -29.6, "methods_agree_on_the_sign": "yes"}, "the barrier on the lowest free path found, in meV per formula unit": {"r²SCAN+rVV10": -6.9, "r²SCAN": -9.0, "PBEsol": -8.7, "LDA": -6.8, "HSE06": -9.2, "methods_agree_on_the_sign": "yes"}, "the polarisation that reverses by the tetragonal structure, in μC/cm²": {"r²SCAN+rVV10": 6.5, "r²SCAN": 6.9, "PBEsol": 6.2, "LDA": 5.3, "methods_agree_on_the_sign": "yes"}, "the polarisation that reverses across the cation planes, in μC/cm²": {"r²SCAN+rVV10": -1.6, "r²SCAN": -2.0, "PBEsol": -1.2, "LDA": -0.3, "methods_agree_on_the_sign": "too close to tell"}}, "r²SCAN+rVV10_structure_at_the_top_by_the_tetragonal_structure": {"cell_A": [[10.271, 0.0, 0.0], [0.0, 9.859, 0.0], [0.099, 0.089, 10.256]], "fractional_positions": {"Y": "0.0059 0.0014 0.0179; 0.5080 0.4982 0.5161", "Hf": "0.0064 0.0049 0.5119; 0.9920 0.2476 0.2626; 0.9977 0.2454 0.7603; 0.0015 0.5002 0.0125; 0.0057 0.5018 0.5132; 0.9947 0.7467 0.2635; 0.9920 0.7483 0.7629; 0.2467 0.0048 0.2593; 0.2423 0.0032 0.7592; 0.2582 0.2411 0.0060; 0.2572 0.2498 0.5129; 0.2414 0.5046 0.7627; 0.2578 0.7485 0.0134; 0.2536 0.7499 0.5096; 0.5079 0.0027 0.0152; 0.5044 0.0013 0.5106; 0.4938 0.2482 0.2644; 0.4946 0.2430 0.7606; 0.5071 0.5055 0.0087; 0.4955 0.7443 0.2588; 0.7417 0.0089 0.2626; 0.7489 0.0024 0.7666; 0.7575 0.2486 0.0099; 0.7591 0.2483 0.5164; 0.7406 0.5058 0.2589; 0.7485 0.5029 0.7614; 0.7611 0.7544 0.0142; 0.7606 0.7443 0.5078", "Nb": "0.2437 0.5015 0.2598; 0.4921 0.7461 0.7586", "O": "0.1443 0.1377 0.1454; 0.1056 0.1417 0.3931; 0.1435 0.1289 0.6374; 0.1168 0.1405 0.8852; 0.0857 0.3942 0.1629; 0.1625 0.3964 0.4003; 0.1014 0.3804 0.6478; 0.1599 0.3908 0.9096; 0.1513 0.6259 0.1441; 0.1043 0.6384 0.3927; 0.1443 0.6306 0.6394; 0.1009 0.6343 0.8927; 0.1090 0.8752 0.1633; 0.1624 0.8969 0.4122; 0.0898 0.8858 0.6563; 0.1632 0.8818 0.9011; 0.3925 0.1258 0.1403; 0.3543 0.1072 0.3960; 0.3929 0.1210 0.6394; 0.3598 0.1034 0.8926; 0.3285 0.3696 0.1585; 0.4005 0.3541 0.4018; 0.3477 0.3685 0.6581; 0.4140 0.3516 0.9137; 0.3936 0.6176 0.1414; 0.3460 0.6130 0.3833; 0.3920 0.6283 0.6506; 0.3523 0.6084 0.8954; 0.3533 0.8741 0.1426; 0.4116 0.8541 0.4043; 0.3416 0.8675 0.6500; 0.4167 0.8509 0.9003; 0.6399 0.1335 0.1334; 0.6026 0.1299 0.3832; 0.6445 0.1213 0.6327; 0.6083 0.1386 0.8872; 0.5824 0.3937 0.1621; 0.6624 0.3798 0.4009; 0.6082 0.3761 0.6669; 0.6635 0.4016 0.9183; 0.6433 0.6325 0.1295; 0.6129 0.6389 0.3801; 0.6457 0.6367 0.6424; 0.5983 0.6425 0.8815; 0.5974 0.8881 0.1628; 0.6623 0.8934 0.4179; 0.5814 0.8851 0.6706; 0.6592 0.8969 0.9172; 0.8836 0.1263 0.1487; 0.8543 0.1118 0.3970; 0.8957 0.1179 0.6434; 0.8564 0.1240 0.8869; 0.8406 0.3723 0.1472; 0.9129 0.3586 0.4078; 0.8519 0.3685 0.6500; 0.9097 0.3665 0.8978; 0.8964 0.6231 0.1403; 0.8573 0.6091 0.3907; 0.8958 0.6179 0.6414; 0.8508 0.6167 0.8943; 0.8476 0.8682 0.1572; 0.9134 0.8575 0.4086; 0.8359 0.8634 0.6523; 0.8988 0.8646 0.8939"}}, "notes_on_the_results": {"doubts": ["In PET-MAD the free path passes through a structure 49 meV per formula unit below both polar states. The barrier that is given counts from the start, and the climb out of that structure is larger."]}, "run_times": ["tighter r²SCAN+rVV10 relaxations of the phases in our DFT code, 7 runs (96 atoms): 71 to 130 s each on 8 vCPUs (AMD EPYC 9755, Intel Xeon).", "one route's r²SCAN+rVV10 relaxations and elastic bands in our DFT code, with starts and steps from PET-MAD, 3 runs (96 atoms): 805 to 1,545 s each on 8 vCPUs (AMD EPYC 9755).", "a search for paths with PET-MAD, and its r²SCAN+rVV10 saddles in our DFT code, 2 runs (96 atoms): 933 to 2,203 s each on 16 vCPUs (AMD EPYC 9755, Intel Xeon 6975P-C).", "r²SCAN+rVV10 single points in our DFT code, with a search for lower electronic states and Bader charges (96 atoms): 2,358 s on 8 vCPUs (AMD EPYC 9755).", "the phases, bands and saddle relaxed again in r²SCAN, in our DFT code, with steps from PET-MAD (96 atoms): 2,601 s on 8 vCPUs (AMD EPYC 9755).", "tighter r²SCAN relaxations of the phases in our DFT code (96 atoms): 550 s on 8 vCPUs (AMD EPYC 9755).", "r²SCAN single points in our DFT code, with a search for lower electronic states (96 atoms): 1,101 s on 8 vCPUs (AMD EPYC 9755).", "the phases, bands and saddle relaxed again in PBEsol, in our DFT code, with steps from PET-MAD (96 atoms): 1,630 s on 8 vCPUs (AMD EPYC 9755).", "tighter PBEsol relaxations of the phases in our DFT code (96 atoms): 366 s on 8 vCPUs (AMD EPYC 9755).", "PBEsol single points in our DFT code, with a search for lower electronic states (96 atoms): 273 s on 8 vCPUs (AMD EPYC 9755).", "the phases, bands and saddle relaxed again in LDA, in our DFT code, with steps from PET-MAD (96 atoms): 1,744 s on 8 vCPUs (AMD EPYC 9755).", "tighter LDA relaxations of the phases in our DFT code (96 atoms): 287 s on 8 vCPUs (AMD EPYC 9755).", "LDA single points in our DFT code, with a search for lower electronic states (96 atoms): 252 s on 8 vCPUs (AMD EPYC 9755).", "HSE06 single points in our DFT code, with a search for lower electronic states (96 atoms): 91 s on one H100.", "r²SCAN+rVV10 single points in our DFT code, with a search for lower electronic states and Berry phases (96 atoms): 2,751 s on 8 vCPUs (AMD EPYC 9755).", "r²SCAN single points in our DFT code, with a search for lower electronic states and Berry phases (96 atoms): 2,402 s on 8 vCPUs (AMD EPYC 9755).", "PBEsol single points in our DFT code, with a search for lower electronic states and Berry phases (96 atoms): 632 s on 8 vCPUs (AMD EPYC 9755).", "LDA single points in our DFT code, with a search for lower electronic states and Berry phases (96 atoms): 675 s on 8 vCPUs (AMD EPYC 9755)."]}